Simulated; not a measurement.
{"material": "amorphous Si₅₀H₄₀N₁₀ at 1.798 g/cm³", "nominal_atomic_percent": {"H": 40.0, "N": 10.0, "Si": 50.0}, "how_its_cells_were_made": "Learned potentials (NEPs) cooled 6 melts of about 140 atoms (starting temperature 2600 to 3000 K) at 5.8 to 24 K/ps, at the stated density. Of several coolings of each, the amorphous one of lowest energy was annealed by the learned potential PET-MAD. The amorphous ones were 5 from NEP89 and 1 from the NEP fitted to PBEsol. VASP, in r²SCAN+rVV10 without spin, then relaxed each glass's atoms at 0 K. Springs hindered gas molecules from forming while it was hot. The density is an input. So fast a quench leaves far more dangling bonds than a real film has, and the composition may really crystallise or unmix.", "caution": "Some of these results are doubtful; see the notes after them.", "cell": "Number 6 of 6. One cell's values scatter about the glass's.", "atoms_in_the_cell": {"H": 56, "N": 14, "Si": 70}, "structure": {"method": "A learned potential's quench, last relaxed in r²SCAN+rVV10 by our DFT code.", "cubic_cell_side_angstrom": 12.701, "positions_angstrom": {"H": [[0.71, 7.21, 6.21], [12.03, 3.74, 12.62], [0.97, 10.0, 0.0], [8.72, 1.87, 5.38], [2.94, 10.18, 1.68], [0.95, 10.25, 2.76], [12.57, 5.9, 2.62], [11.19, 5.15, 12.38], [11.1, 8.11, 4.74], [11.22, 11.46, 7.02], [0.51, 1.41, 10.56], [7.89, 3.69, 10.41], [11.4, 3.98, 5.24], [8.08, 12.34, 2.92], [11.8, 9.45, 8.26], [2.68, 2.78, 10.24], [8.93, 2.12, 1.68], [5.93, 8.37, 0.55], [12.22, 1.67, 8.02], [0.56, 3.54, 6.53], [11.36, 6.33, 6.67], [9.32, 11.47, 5.35], [11.26, 1.08, 5.15], [0.62, 5.54, 5.27], [11.48, 10.56, 1.92], [2.73, 7.97, 2.16], [1.62, 4.16, 12.04], [0.15, 8.31, 7.36], [2.6, 4.21, 7.47], [2.71, 5.01, 10.23], [0.59, 12.54, 5.62], [3.29, 7.92, 12.32], [1.36, 9.95, 5.61], [1.35, 7.07, 3.84], [9.56, 0.23, 7.98], [9.53, 4.72, 2.13], [11.27, 3.03, 7.83], [11.52, 11.46, 4.4], [10.34, 4.72, 8.13], [8.37, 1.14, 12.38], [1.31, 11.03, 7.58], [12.55, 7.51, 0.27], [7.22, 5.03, 6.26], [8.34, 3.94, 0.07], [8.39, 11.73, 1.2], [2.69, 1.56, 12.06], [8.98, 2.3, 9.08], [11.27, 12.46, 0.74], [3.56, 9.4, 0.37], [11.19, 6.13, 3.46], [11.96, 11.16, 11.2], [1.47, 5.08, 1.55], [9.09, 4.29, 4.98], [10.55, 2.66, 11.65], [10.08, 0.43, 3.0], [10.43, 6.63, 0.98]], "N": [[10.46, 0.46, 10.37], [1.7, 10.82, 3.15], [11.59, 4.53, 0.37], [10.85, 0.66, 0.54], [0.19, 0.61, 3.12], [11.83, 5.4, 3.12], [0.93, 3.38, 3.78], [3.37, 10.33, 0.75], [0.91, 7.71, 7.07], [11.28, 2.74, 2.47], [0.19, 1.31, 11.52], [11.41, 2.18, 8.35], [1.61, 12.44, 0.86], [1.15, 2.44, 1.24]], "Si": [[6.57, 2.99, 10.54], [6.41, 9.32, 1.6], [12.6, 4.48, 4.55], [4.31, 10.72, 5.84], [10.92, 4.31, 1.91], [5.42, 3.13, 8.46], [2.29, 1.02, 7.65], [2.48, 11.36, 10.15], [5.83, 1.5, 6.81], [10.47, 9.46, 1.88], [8.2, 6.98, 3.88], [7.41, 5.09, 0.31], [6.88, 12.46, 3.78], [10.22, 1.45, 1.94], [4.56, 6.74, 4.39], [9.89, 8.62, 3.99], [10.74, 11.46, 10.39], [5.03, 0.3, 2.52], [1.97, 11.09, 12.51], [6.44, 10.4, 4.81], [6.92, 1.36, 12.18], [8.83, 9.62, 7.68], [3.56, 2.0, 9.34], [4.45, 12.65, 9.97], [4.78, 9.25, 7.63], [10.89, 10.65, 8.22], [1.96, 3.91, 0.76], [5.38, 4.53, 11.92], [4.24, 3.87, 1.14], [2.63, 7.82, 3.65], [3.99, 7.81, 11.0], [3.27, 0.9, 3.9], [8.52, 5.48, 5.66], [4.37, 7.01, 6.8], [7.09, 6.71, 9.36], [2.0, 3.12, 6.63], [0.84, 12.06, 8.58], [5.01, 11.17, 1.07], [7.28, 1.73, 5.01], [2.4, 9.98, 4.55], [2.39, 7.67, 7.85], [12.2, 0.05, 4.62], [11.16, 1.32, 11.68], [6.25, 8.22, 11.0], [3.9, 0.31, 6.11], [11.08, 7.79, 0.31], [8.51, 10.28, 0.92], [9.16, 7.57, 8.7], [6.74, 10.47, 8.31], [7.0, 5.51, 2.53], [6.91, 10.38, 10.61], [10.08, 5.96, 7.34], [1.4, 1.24, 0.02], [1.64, 12.47, 2.64], [0.23, 2.27, 2.67], [7.89, 6.74, 11.56], [2.65, 3.17, 4.34], [4.53, 4.54, 3.44], [9.77, 8.0, 11.01], [5.81, 2.15, 1.44], [6.27, 8.3, 3.73], [8.7, 10.11, 5.43], [5.32, 5.51, 8.39], [10.05, 1.29, 8.9], [3.14, 9.25, 9.39], [6.38, 0.02, 8.56], [9.05, 10.18, 11.36], [6.58, 3.33, 3.37], [5.8, 12.07, 11.76], [4.05, 5.64, 10.35]]}}, "density": {"method": "It's an input.", "g_per_cm3": 1.8}, "pressure": {"method": "The static pressure at that density, in r²SCAN+rVV10 by our DFT code.", "known_error": "It was within 1.5 GPa of VASP's in 19 films. It depends on the quench, and isn't a prediction of a deposited film's stress.", "gpa": 1.0}, "thermal_conductivity": {"method": "Calculated by the harmonic theory of Allen and Feldman, in r²SCAN+rVV10 without spin, by our plane-wave PAW DFT code. That relaxed the cell's atoms again at its volume, to 0.003 eV/Å, and found its force constants by perturbation theory, at 500 eV and the k-point (¼, ¼, ¼). They were interpolated to 4×4×4 wavevectors. The long-ranged forces of the Born charges are left out in this cell, and the levels there are smeared by 0.05 eV. A mode's diffusivity sums its couplings to the others by the heat flux, and we gave that sum's delta function a Gaussian's standard deviation of 1.1 meV, which is four spacings of the lower half of the modes. The modes have Bose–Einstein statistics, and the structure is frozen at every temperature. Anharmonicity, the long free paths of sound waves, any electrons' heat and a film's interfaces are left out.", "known_error": "It failed its check, and can read far too low. For 17 films of silicon nitride, silicon and carbon at room temperature, it gave a median 0.7 of the measured value, and 0.4 to 1.0 for eight in ten. It told them apart no better than one constant does. Hydrogenated silicon came out at a third of the measured value, and a bulk diamond-like carbon at under a tenth. Three carbon films read 0.8 to 1.5 at room temperature, and 0.4 to 0.9 at 100 K.", "at_300_k_w_per_m_k": 0.389, "along_x_y_and_z_at_300_k_w_per_m_k": [0.277, 0.444, 0.447], "by_temperature_w_per_m_k": {"100 K": 0.245, "150 K": 0.308, "200 K": 0.347, "250 K": 0.372, "300 K": 0.389, "400 K": 0.41, "500 K": 0.421, "600 K": 0.428}, "notes_on_the_results": {"cautions": ["Its response to a field was very uneven, or off by over 10% by the program's estimate, so it was run again without the field."]}}, "notes_on_the_results": {"caution": ["Some or all of this glass's cells have partly unmixed, into domains about as wide as a cell. So the values can depend on the cell's size, and needn't be a uniform glass's."]}, "run_times": ["r²SCAN+rVV10 relaxation, perturbation theory with a field and Allen–Feldman sums in our DFT code (140 atoms): 2,333 s on 16 vCPUs (AMD EPYC).", "r²SCAN+rVV10 relaxation, perturbation theory and Allen–Feldman sums in our DFT code (140 atoms): 2,174 s on 16 vCPUs (AMD EPYC)."]}